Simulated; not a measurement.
{"formula": "FeGa3", "space_group": "P4_2/mnm", "property": "point defect", "of": {"defect": "B on Ga's site", "site": ["Ga", "4c", 0, 0.5, 0]}, "method": {"name": "r²SCAN supercell at one k-point, searched from several starting structures in PBEsol, corrected for its size, and set against HSE06's band edges", "program": "VASP 6.6.1, with our DFT code for the band edges and the permittivity, and pydefect 0.10.1 for the correction", "known_error": "This sort of defect wasn't checked systematically, but donors' levels deeper than 0.1 eV were 0.4 eV from measured ones on average, and anion vacancies' 0.6 eV; formation energies were 0.5 eV off for Schottky and Frenkel pairs, nearly all in halides, and a like calculation of neutral oxygen vacancies was 0.8 eV off."}, "notes": ["An electron that might trap itself beside it wasn't sought. Only the nearest neighbours are listed, so longer bonds may be left out. HSE06 may make the gap of a non-magnetic compound of Fe far too wide, as it does pyrite's by over 1 eV, so levels may lie nearer one edge or both than is given. The edges' error also passes into the formation energies of charged states, and of those with a shallow or localised carrier.", "The remaining notes are on the crystal's structure and ground state.", "In an intermetallic compound, boride, carbide or silicide of a transition metal, the gap in r²SCAN can be too wide as well as too narrow."], "structure": {"cell": {"a": 6.185, "c": 6.495}, "sites": [["Fe", "4f", 0.157, 0.157, 0], ["Ga", "4c", 0, 0.5, 0], ["Ga", "8j", 0.3447, 0.3447, 0.2637]], "relaxed_in": "r²SCAN", "starting_structure": "a measured one from the Crystallography Open Database"}, "values": {"host_band_gap_eV": 0.97, "stable_charges": [0], "transition_levels": [], "formation_energy_with_fermi_level_at_valence_band_top_eV": {"0": 1.6}, "formation_energy_with_fermi_level_in_mid_gap_eV": 1.6, "growth_for_these_energies": {"favours_the_defect": "most", "chemical_potentials_from_elements_at_0_K_eV": {"B": -0.12, "Ga": 0.0}, "in_equilibrium_with": ["elemental Ga", "solid FeB from the Materials Project"]}}, "ground_state": {"method": "r²SCAN", "program": "our DFT code", "energy_above_hull_meV_per_atom": 0, "magnetic_order": "none"}, "notes_on_the_results": {"notes": ["Charges from +2 to −2 were calculated, in a supercell of 64 atoms whose images lie 10.9 Å apart. There, at one mean-value k-point, away from Γ, VASP relaxed 14 defect structures with PBEsol, and then, with r²SCAN, the best at each charge that the defect held. A relaxation stops, often at its first step in the second functional, once it is predicted to gain under 4 meV more in the first or 8 meV in the second, and that gain is counted. One that runs out of steps may have up to 50 meV left. The size correction (after Kumagai and Oba) uses a static permittivity of 37 to 44 by axis. Of two sites it is on the one that is lowest at a charge of 0, by 0.42 eV in PBEsol. Its other charges were started only there, and on another site its levels may differ.", "Aligned by the mean electrostatic potential, HSE06's valence-band top lies 0.24 eV below r²SCAN's, and its conduction-band bottom 0.12 eV above r²SCAN's, whose gap is 0.61 eV with the supercell's settings. Unless it is said below, a deep level stays put while those edges move, so its depth changes by that edge's shift.", "The defect is neutral at every Fermi level, with no level in the gap.", "At a charge of 0, it has 2 Fe at 2.03 Å and 4 Ga at 2.69 Å, where Ga had 2 Fe at 2.33 Å and 4 Ga at 2.80 Å."]}, "run_times": {"this_property": ["Our DFT code, r²SCAN single point (16 atoms, 36 k-points): 9 s on 4 vCPUs (AMD EPYC).", "Our DFT code, HSE06 single point with band energies (16 atoms, 54 k-points, bands at 3 k-points): 88 s on 16 vCPUs (AMD EPYC).", "Our DFT code, r²SCAN single point with band energies (16 atoms, 5×5×5 k-mesh, bands at 4 k-points): 9 s on 4 vCPUs (AMD EPYC).", "Our DFT code, r²SCAN DFPT Γ-point phonons, permittivity and Born charges with their ground state (16 atoms, 5×5×5 k-mesh, 5×5×5 k-mesh for the density and further k-points of its own for the field's response): 75 s on 16 vCPUs (AMD EPYC).", "pydefect, finite-size charge corrections, 14 runs: 2 to 3 s each on 4 vCPUs (Intel Xeon), summing to 31 s.", "Its runs, timed or not, include those on the perfect crystal, and any on an element, but not those behind its hull of competing phases."]}}